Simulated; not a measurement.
{"formula": "Ba2Ti3Se8", "space_group": "C2/m", "property": "lattice thermal conductivity", "of": {"temperature_K": 300}, "method": {"name": "harmonic phonons by finite displacements in r²SCAN+rVV10", "program": "Our DFT code for the forces and phonopy 4.13 for the interpolation, with our own scripts for the force constants and sums", "known_error": "In our tests of r²SCAN, 11 of 136 crystals with a measured structure had an imaginary mode, and in 7 crystals whose lowest mode was at 20i to 73i cm⁻¹, VASP's lay within 9 cm⁻¹ of it."}, "notes": ["Wavevectors q are in the reciprocal axes of the conventional cell."], "caution": "Some of these results are doubtful; see the notes after them.", "values": {"conductivity_W_per_m_K": null}, "structure": {"cell": {"a": 15.352, "b": 7.495, "c": 6.617, "beta": 107.14}, "sites": [["Ba", "4i", 0.2556, 0, 0.8189], ["Ti", "2a", 0, 0, 0], ["Ti", "4h", 0, 0.2608, 0.5], ["Se", "4i", 0.0963, 0, 0.3882], ["Se", "4i", 0.3932, 0, 0.539], ["Se", "8j", 0.0934, 0.2412, 0.8905]], "relaxed_in": "r²SCAN+rVV10", "starting_structure": "a calculated one from the Alexandria database"}, "ground_state": {"method": "r²SCAN+rVV10", "program": "our DFT code", "energy_above_hull_meV_per_atom": 106, "magnetic_order": "none"}, "notes_on_the_results": {"notes": ["No conductivity was calculated, since the Boltzmann equation needs every phonon to be real.", "There are imaginary modes at 2 of the 6 wavevectors that were calculated. The lowest calculated mode is 15i cm⁻¹ at the zone-boundary point q = (1, 0, 0). It has 43% of its kinetic energy on Ti, 32% on Se and 24% on Ba. Ti moves furthest. So the crystal would probably distort at 0 K, unless zero-point motion prevents it. Heat can make such a structure stable, which harmonic phonons can't show.", "The remaining notes are on the crystal's structure and ground state.", "At its size, the gap in r²SCAN+rVV10 is typically 20 to 40% too narrow, by our tests, and can be under half the real one."]}, "run_times": {"this_property": ["Our DFT code, r²SCAN+rVV10 single point, 106 runs: from 22 s (13 atoms, 192 k-points) to 4.6 min (26 atoms, 96 k-points) on 16 vCPUs, summing to 2.7 h.", "Our DFT code, r²SCAN DFPT permittivity and Born charges with their ground state (13 atoms, 120 k-points, further k-points of its own for the field's response): 4.5 min on 16 vCPUs (Intel Xeon).", "phonopy, phonon spectrum and thermal properties from given force constants (13 atoms): 4 s on 4 vCPUs (AMD EPYC).", "phonopy, phonon density of states from given force constants (13 atoms): 2 s on 4 vCPUs (AMD EPYC).", "Together these used 44 vCPU-hours."]}}